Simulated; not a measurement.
{"formula": "ZnF2", "space_group": "P4_2/nmc", "property": "spin–orbit splittings at the band edges", "method": {"name": "r²SCAN with spin–orbit coupling", "program": "dft", "known_error": "In our tests on 11 semiconductors with no atom heavier than tellurium, r²SCAN's split-off energies were typically 5% under the measured ones (in Carrier and Wei, arXiv:cond-mat/0403409), while its gaps are usually too narrow, and its spin splittings have had only one test against measurement (Sakano et al., arXiv:1205.3005)."}, "notes": ["The bands, and so the gap, were made self-consistent with spin–orbit coupling, with no atom moved.", "The crystal has an inversion, which with time reversal keeps every level twofold, so no band's spins are split.", "Coordinates of k are in the reciprocal axes of the conventional cell.", "The remaining notes are on the crystal's structure and ground state.", "The gap of a halide in r²SCAN is typically 25 to 35% too narrow, by our tests."], "caution": "The crystal's structure or ground state is in some doubt; see the notes after the results.", "structure": {"origin_choice": 2, "cell": {"a": 3.503, "c": 5.432}, "sites": [["Zn", "2a", 0.75, 0.25, 0.75], ["F", "4d", 0.25, 0.25, 0.0891]], "relaxed_in": "r²SCAN", "starting_structure": "a calculated one from the Open Quantum Materials Database"}, "values": {"r²SCAN_gap_without_the_coupling_eV": 4.5, "r²SCAN_gap_with_the_coupling_eV": 4.49, "valence_top_at": "near k = (0.21, 0.21, 0)", "conduction_bottom_at": "Γ", "valence_spin_splitting_meV": 0, "valence_spin_splitting_coefficient_α_eV_Å": 0, "conduction_spin_splitting_meV": 0, "conduction_spin_splitting_coefficient_α_eV_Å": 0}, "measured": ["Measured on ZnF2 (P42/mnm): band gap 7.0 eV."], "ground_state": {"method": "r²SCAN", "program": "dft", "energy_above_hull_meV_per_atom": 64, "magnetic_order": "none"}, "notes_on_the_results": {"notes": ["Without the coupling, neither edge is a threefold level that lies clear of the other bands, so no split-off energy is given.", "The remaining notes are on the crystal's structure and ground state.", "The crystal lies 64 meV per atom above another structure of this formula, a measured one (COD 2103615) in space group P4_2/mnm."]}, "run_times": {"this_property": ["r²SCAN+SOC single point with band energies (6 atoms, 150 k-points, with a search for the band edges over many further k-points): 4 s on 16 vCPUs (Intel Xeon)."]}}